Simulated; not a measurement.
{"material": "P6/mmm LaZn₅(0001) on P4₂/mnm MoO₂(100)", "family": "joints between two conductors", "design": {"substrate": "MoO2 P4_2/mnm", "film": "LaZn5", "fit": 1}, "method": "One abrupt interface between two stoichiometric slabs in vacuum, at 0 K, with the film strained to the substrate. Each crystal was relaxed beforehand in r²SCAN+rVV10 in VASP. The learned potential PET-MAD ranked its faces and endings, and with D3 chose the arrangement, and but for a ferromagnet set the film's thinning and inner displacements and each slab's far face, which DFT holds as they are. r²SCAN+rVV10 in our DFT code (PAW, 480 eV, dipole correction) relaxed up to 6 Å on each side of the interface, and the same atoms of each slab alone, for up to three pairs of endings. The values are those of the pair with the highest work of separation less what its two cuts cost in the potential.", "check_against_measurements": {"summary": "The works were compared with published values for 30 pairs. The 6 pairs of solid elements, whose values rest on estimated surface energies, were 0.27 J/m² off (root mean square), but the 24 of a metal on a carbide, nitride or boride, mostly measured as liquid drops and then raised by 28% (the median by which the solid metals' calculated surface energies exceed their liquids' measured surface tensions), were 1.3 J/m² too high on average, and their differences hardly beat predicting none (1.15 against 1.26 J/m²). The work functions of 41 faces, nearly all of elements, were 0.31 eV off, and 0.11 eV too low on average. Works between other compounds, and the distance, are unchecked. About a fifth of the library was added after this comparison: most of its magnets, ordered alloys and semimetals, every crystal of over 24 atoms, and those with Pr, Nd or a noble gas.", "properties": {"work of separation": {"bar": "missed, with an error in a change of 1.18 J/m², against a bar of 0.45 and 1.44 for predicting no change", "least_change_taken_as_resolved": "1.45 J/m²"}, "contact potential": {"bar": "missed, with an error in a change of 0.41 eV, against a bar of 0.30 and 0.82 for predicting no change", "least_change_taken_as_resolved": "0.45 eV"}}}, "warnings": ["Nothing tests whether the two crystals would react, or whether this interface could be grown. Other faces, endings or oxygen contents can give very different values."], "caution": "Some of these results are doubtful; see the notes after them.", "substrate": {"formula": "MoO2", "space_group": "P4_2/mnm", "lattice_lengths_A": [4.912, 4.912, 2.706], "face": "(100)", "cells_in_the_ending": 1, "outer_planes_before_relaxing": "O, Mo at 1.1 Å, O at 2.1 Å, O at 2.5 Å", "bare_work_function_eV": 6.27}, "film": {"formula": "LaZn5", "space_group": "P6/mmm", "lattice_lengths_A": [5.41, 5.41, 4.183], "face": "(0001)", "cells_in_the_ending": 1, "outer_planes_before_relaxing": "LaZn₂, Zn₃ at 2.1 Å", "bare_work_function_eV": 3.76}, "fit": "1 cell of LaZn₅(0001) on 2 of MoO₂(100), with [2-1-10] along [001], in 26.6 Å² and 48 atoms; the film is strained by +4.8% and +0.0% in the plane and −2.1% along its normal", "values": {"work_of_separation_J_per_m2": 1.89, "shortest_distance_across_A": 1.95, "contact_potential_eV": -2.51}, "standard_errors": {}, "definitions": {"work_of_separation_J_per_m2": "The energy to part the interface into two relaxed slabs, with the film still strained.", "shortest_distance_across_A": "The shortest distance between an atom of the substrate and one of the film.", "contact_potential_eV": "The film's work function less the substrate's, on the bare faces that join."}, "search": ["the learned potential PET-MAD, with D3's dispersion, relaxed 32 placings of 2 pairs of endings, and has a work of separation of 1.60 J/m² for this one", "MoO₂ ends, before relaxing and in one cell of its face, in O, Mo at 1.1 Å, O at 2.1 Å, O at 2.5 Å", "LaZn₅ ends, before relaxing and in one cell of its face, in LaZn₂, Zn₃ at 2.1 Å"], "other_endings": ["in the same DFT with LaZn₅ ending in Zn₃, LaZn₂ at 2.1 Å, which ranks 0.14 J/m² behind: contact potential −1.77 eV and work of separation 1.76 J/m²"], "bonding": "shortest distance across 1.95 Å (Zn–O, the film's atom first); contacts within 1.17 times their covalent radii and 0.7 Å of both atoms' shortest: Zn–O 3.8 per nm² at 1.95 Å, La–O 7.5 per nm² at 2.24–2.63 Å, Zn–Mo 3.8 per nm² at 2.84 Å", "structure": {"cell_A": [[-5.411, 0.0, 0.0], [-2.706, -4.912, 0.0], [0.0, 0.0, 38.4]], "symbols": "O Mo O O Mo O O Mo O O Mo O O Mo O O Mo O O Mo O O Mo O O Mo O O Mo O Zn Zn Zn La Zn Zn Zn Zn Zn La Zn Zn Zn Zn Zn La Zn Zn", "substrate_atoms": 30, "positions_from_the_learned_potential_A": [[-4.06, -4.74, 7.21], [-5.42, -4.89, 8.55], [-4.06, -1.14, 9.42], [-5.41, -3.51, 9.79], [-4.06, -2.47, 10.97], [-5.41, -1.38, 11.97], [-4.06, -3.84, 12.29], [-2.71, 0.0, 13.38], [-4.03, -1.08, 14.45], [-5.41, -3.48, 14.84], [-3.93, -2.47, 15.83], [-5.39, -1.43, 16.83], [-4.06, -3.83, 17.4], [-5.57, -4.88, 18.31], [-4.12, -1.35, 19.29], [-6.77, -4.74, 7.21], [-2.71, -4.89, 8.55], [-1.35, -1.14, 9.42], [-2.71, -3.51, 9.79], [-6.77, -2.47, 10.97], [-2.71, -1.38, 11.97], [-6.76, -3.84, 12.29], [0.0, 0.0, 13.38], [-1.38, -1.07, 14.43], [-2.7, -3.58, 14.76], [-1.48, -2.42, 15.79], [-2.71, -1.33, 16.96], [-6.81, -3.78, 17.27], [-5.29, -0.12, 18.16], [-1.23, -0.13, 19.62], [-6.62, -2.79, 31.13], [-2.57, -0.32, 31.19], [-5.28, -0.33, 31.19], [-3.92, -2.78, 29.17], [-1.21, -1.1, 29.09], [-6.63, -4.47, 29.09], [-6.62, -2.78, 27.1], [-2.57, -0.33, 27.09], [-5.27, -0.33, 27.09], [-3.92, -2.78, 25.11], [-1.21, -1.08, 25.05], [-6.63, -4.47, 25.09], [-6.62, -2.81, 23.12], [-2.61, -0.29, 23.03], [-5.22, -0.29, 23.02], [-3.93, -2.88, 20.89], [-1.22, -1.25, 21.24], [-6.59, -4.28, 20.92]], "relaxed_positions_A": [[-4.06, -4.74, 7.21], [-5.42, -4.89, 8.55], [-4.06, -1.14, 9.42], [-5.41, -3.51, 9.79], [-4.06, -2.47, 10.97], [-5.41, -1.38, 11.97], [-4.06, -3.84, 12.29], [-2.71, 0.0, 13.38], [-4.03, -1.09, 14.44], [-5.41, -3.48, 14.84], [-3.92, -2.47, 15.84], [-5.39, -1.44, 16.82], [-4.08, -3.8, 17.42], [-5.68, -4.84, 18.32], [-4.1, -1.3, 19.32], [-6.77, -4.74, 7.21], [-2.71, -4.89, 8.55], [-1.35, -1.14, 9.42], [-2.71, -3.51, 9.79], [-6.77, -2.47, 10.97], [-2.71, -1.38, 11.97], [-6.76, -3.84, 12.29], [0.0, 0.0, 13.38], [-1.38, -1.07, 14.42], [-2.71, -3.58, 14.75], [-1.5, -2.41, 15.79], [-2.69, -1.29, 16.95], [-6.86, -3.76, 17.24], [-5.34, -0.13, 18.14], [-1.3, -0.39, 19.52], [-6.67, -2.93, 31.19], [-2.61, -0.46, 31.26], [-5.32, -0.47, 31.25], [-3.96, -2.92, 29.24], [-1.26, -1.24, 29.15], [-6.67, -4.61, 29.15], [-6.67, -2.93, 27.17], [-2.61, -0.47, 27.15], [-5.32, -0.47, 27.15], [-3.97, -2.93, 25.13], [-1.27, -1.22, 25.08], [-6.67, -4.63, 25.11], [-6.67, -2.95, 23.12], [-2.66, -0.45, 23.04], [-5.27, -0.44, 23.03], [-4.0, -3.0, 20.79], [-1.24, -1.37, 21.21], [-6.68, -4.49, 20.96]], "largest_force_eV_per_A": 0.027}, "notes_on_the_results": {"known_limit": "A slab of a rutile whose metal atoms tend to pair can relax into the paired form, as MoO₂'s did throughout in one case, and the output doesn't test for that. Where a line on other endings gives only their values, their warnings weren't printed. Such an ending may have a field, charge in its bands, next to no gap or rearranged atoms, as about half of those in a test of junctions did."}, "run_times": ["structure search with the learned potential PET-MAD and D3 (48 atoms): 150 s on 16 vCPUs (AMD EPYC).", "r²SCAN+rVV10 relaxation of a slab in our DFT code, 5 runs (18 to 48 atoms): 29 to 112 s each on 16 vCPUs (AMD EPYC, Intel Xeon).", "r²SCAN+rVV10 single point of a slab in our DFT code, 5 runs (18 to 48 atoms): 17 to 79 s each on 16 vCPUs (AMD EPYC)."]}